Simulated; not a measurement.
{"formula": "Ca3Pd4Al2", "space_group": "C2/m", "property": "Bader charges", "method": {"name": "r²SCAN, with Bader's analysis of the density", "program": "our DFT code", "known_error": "In our tests on over 100 crystals, our DFT code's and VASP's mean charges of an element differed by 0.01 e in the median, and by about 0.3 e at most, in perchlorates, where our DFT code's match a calculation with all the electrons."}, "notes": ["Sites are numbered by element in the order of the structure's list, and are given only where an element's atoms differ by 0.05 e or more.", "A Bader charge is not an oxidation state: in a salt it's usually smaller, and in an alloy it also counts how the atoms share the space.", "Our own script averages the atoms' charges, and gives any maximum of the density on a bond between two like atoms of a non-metal or metalloid to those atoms.", "Electrons between the atoms, as in an electride, count as an atom's unless the density has a maximum there."], "values": {"mean_charges_e": {"Ca": 1.39, "Pd": -1.68, "Al": 1.28}, "charges_of_unlike_sites_e": {"Ca1": 1.43, "Ca2": 1.37}, "mean_basin_volumes_Å3": {"Ca": 14.8, "Pd": 30.0, "Al": 13.5}}, "structure": {"cell": {"a": 10.644, "b": 4.203, "c": 8.673, "beta": 99.92}, "sites": [["Ca", "2a", 0, 0, 0], ["Ca", "4i", 0.3789, 0, 0.6153], ["Pd", "4i", 0.0937, 0, 0.6374], ["Pd", "4i", 0.2766, 0, 0.9103], ["Al", "4i", 0.3188, 0, 0.2135]], "relaxed_in": "r²SCAN", "starting_structure": "a calculated one from the Alexandria database"}, "ground_state": {"method": "r²SCAN", "program": "our DFT code", "energy_above_hull_meV_per_atom": 36, "magnetic_order": "none"}, "run_times": {"this_property": ["Our DFT code, r²SCAN single point with Bader charges (9 atoms, 480 k-points): 7 s on 16 vCPUs (AMD EPYC)."]}}